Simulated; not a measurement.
{"formula": "ZnAs", "space_group": "Cm", "property": "Bader charges", "method": {"name": "r²SCAN, with Bader's analysis of the density", "program": "our DFT code", "known_error": "In our tests on over 100 crystals, our DFT code's and VASP's mean charges of an element differed by 0.01 e in the median, and by about 0.3 e at most, in perchlorates, where our DFT code's match a calculation with all the electrons."}, "notes": ["A Bader charge is not an oxidation state: in a salt it's usually smaller, and in an alloy it also counts how the atoms share the space.", "Our own script averages the atoms' charges, and gives any maximum of the density on a bond between two like atoms of a non-metal or metalloid to those atoms.", "Electrons between the atoms, as in an electride, count as an atom's unless the density has a maximum there."], "structure": {"cell": {"a": 7.262, "b": 4.221, "c": 5.905, "beta": 114.36}, "sites": [["Zn", "2a", 0, 0, 0], ["Zn", "2a", 0.0356, 0, 0.5199], ["As", "2a", 0.3294, 0, 0.9617], ["As", "2a", 0.344, 0, 0.4048]], "relaxed_in": "r²SCAN", "starting_structure": "a calculated one from the Alexandria database"}, "values": {"mean_charges_e": {"Zn": 0.55, "As": -0.55}, "mean_basin_volumes_Å3": {"Zn": 15.4, "As": 25.9}}, "ground_state": {"method": "r²SCAN", "program": "our DFT code", "energy_above_hull_meV_per_atom": 70, "magnetic_order": "none"}, "notes_on_the_results": {"notes": ["The remaining notes are on the crystal's structure and ground state.", "The crystal's relaxation began in space group P1 with 4 atoms in the primitive cell, and ended within 0.03 Å of the higher symmetry of space group Cm.", "Another structure of this formula, a measured one (COD 4340532) in space group Pbca, lies 46 meV per atom below the crystal."]}, "run_times": {"this_property": ["Our DFT code, r²SCAN single point with Bader charges (4 atoms, 2,720 k-points): 51 s on 16 vCPUs (Intel Xeon)."]}}